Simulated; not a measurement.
{"formula": "ZrMnNiAl5", "space_group": "I4mm", "property": "relaxed structure and formation energy", "method": {"name": "r²SCAN", "program": "dft", "known_error": "On magnetic metals in our tests, it missed measured formation enthalpies by 0.08 eV per atom and volumes by 2% on average. Its competing phases and elements may have used any of our builds. Put on one zero, their energies agreed within 0.13 meV per atom in nine of ten, but about one magnetic run in fifty ended in another state."}, "notes": ["A learned potential took the relaxation's first steps, and DFT finished it. No distortion of lower symmetry was looked for, except any that an order of spins or orbitals brings, so the crystal may be unstable against one.", "The hull is built from a list of measured and predicted phases of these elements, in the same method. Most of those were relaxed by a learned potential and then loosely by DFT, which in a few left the potential's cell as it was.", "In our tests the cohesive energies of 22 transition metals missed by 0.4 eV per atom on average, and a compound carries its elements' errors in proportion.", "The states at the Fermi level are averaged over about 0.1 eV.", "A label such as Al1 counts that element's sites, in the structure's order.", "Our list of phases has no other structure of this formula, so none was compared.", "r²SCAN can give a metal moments that are too large, or that the real one lacks, and can choose the wrong order."], "structure": {"cell": {"a": 4.012, "c": 14.897}, "sites": [["Zr", "2a", 0, 0, 0], ["Mn", "2a", 0, 0, 0.241], ["Ni", "2a", 0, 0, 0.7574], ["Al", "2a", 0, 0, 0.4927], ["Al", "4b", 0, 0.5, 0.1405], ["Al", "4b", 0, 0.5, 0.3533]], "relaxed_in": "r²SCAN", "before_relaxation": {"source": "a calculated one from the Open Quantum Materials Database", "space_group": "I4mm", "cell": {"a": 3.988, "c": 15.029}, "sites": [["Zr", "2a", 0, 0, 0], ["Mn", "2a", 0, 0, 0.2382], ["Ni", "2a", 0, 0, 0.7543], ["Al", "2a", 0, 0, 0.4922], ["Al", "4b", 0, 0.5, 0.1407], ["Al", "4b", 0, 0.5, 0.3506]]}}, "values": {"formation_energy_eV_per_atom": -0.474, "energy_above_hull_meV_per_atom": 55, "cohesive_energy_eV_per_atom": 4.42, "band_gap_eV": 0.0, "states_at_fermi_level_per_eV_per_atom": 0.57, "unenhanced_sommerfeld_coefficient_mJ_per_K2_per_mol_of_atoms": 1.33, "density_g_per_cm3": 4.7, "volume_Å3_per_atom": 14.99, "magnetic_order": "ferromagnetic", "kind_of_order_is_decided_in_this_method": true, "net_moment_μB_per_formula_unit": 3.18, "dimensions_of_bonding": 3, "is_polar": true, "nearest_neighbours_Å": {"Ni–Al": 2.46, "Mn–Al": 2.5, "Zr–Al": 2.84}, "neighbours": {"Zr": "12 Al (4 at 2.84, 4 at 2.90 and 4 at 2.97 Å) [cuboctahedron]", "Mn": "8 Al (4 at 2.50 and 4 at 2.61 Å) and 4 Ni at 2.85 Å [distorted cuboctahedron]", "Ni": "8 Al (4 at 2.46 and 4 at 2.66 Å) and 4 Mn at 2.85 Å [cuboctahedron]", "Al1": "4 Zr at 2.84 Å and 8 Al (4 at 2.89 and 4 at 2.98 Å) [cuboctahedron]", "Al2": "2 Mn at 2.50 Å, 2 Ni at 2.66 Å, 6 Al (4 at 2.84 and 2 at 2.98 Å) and 2 Zr at 2.90 Å", "Al3": "2 Ni at 2.46 Å, 2 Mn at 2.61 Å, 6 Al (4 at 2.84 and 2 at 2.89 Å) and 2 Zr at 2.97 Å"}, "shortest_distances_of_other_pairs_Å": {"Zr–Mn": 3.59, "Zr–Ni": 3.61}, "lowest_mixture_of_other_formulas": [{"formula": "ZrMn2Al5", "space_group": "I4/mmm", "share_of_atoms": 0.5, "formation_energy_eV_per_atom": -0.431, "structure_is_by_analogy": true}, {"formula": "Ni2Al3", "space_group": "P-3m1", "share_of_atoms": 0.312, "formation_energy_eV_per_atom": -0.64, "structure_is_from": "the Materials Project"}, {"formula": "ZrAl2", "space_group": "P6_3/mmc", "share_of_atoms": 0.188, "formation_energy_eV_per_atom": -0.607, "structure_is_from": "the Materials Project"}], "energy_above_that_mixture_meV_per_atom": 55}, "notes_on_the_results": {"notes": ["The formation energy is relative to ω-Zr (lower in r²SCAN than its usual form), antiferromagnetic δ-Mn (lower in r²SCAN than its usual form), ferromagnetic fcc Ni and fcc Al."]}, "run_times": {"relaxation_and_ground_state": ["The learned potential PET-OMat, first guess at the structure, which DFT may not use (8 atoms): 9 s on 4 vCPUs (AMD EPYC).", "r²SCAN single point, 6 runs (spin-polarised): from 10 s (8 atoms, 72 k-points) to 25 s (8 atoms, 800 k-points) on 4 vCPUs (AMD EPYC), summing to 1.7 min.", "r²SCAN single point, 5 runs (spin-polarised): from 11 s (16 atoms, 200 k-points, light settings) to 43 s (32 atoms, 196 k-points) on 16 vCPUs (AMD EPYC), summing to 2.0 min.", "r²SCAN relaxation, 5 runs (spin-polarised): from 13 s (8 atoms, 400 k-points, 7 steps) to 35 s (32 atoms, 98 k-points, 5 steps) on 16 vCPUs (AMD EPYC), summing to 99 s.", "r²SCAN single point with band energies (8 atoms, 800 k-points, bands at 172 k-points, spin-polarised): 16 s on 16 vCPUs (AMD EPYC).", "Together these used 70 vCPU-minutes."]}}